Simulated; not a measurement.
{"property": "capture of carriers at a defect's level", "host": "monoclinic HfO₂", "formula": "HfO2", "space_group": "P2_1/c", "defect": "N on a site of O next to Sn on a site of Hf", "symbol": "N_O–Sn_Hf", "level": "(+1/0)", "lies_on": "site 2 of O's 2 kinds (3 Hf at a mean 2.08 Å in the crystal)", "series": ["Capture at the levels of N_O–Sn_Hf in monoclinic HfO₂", "Capture at the (+1/0) level of N_O in monoclinic HfO₂, alone and with a neighbouring defect", "Capture at the (+1/0) level of Sn_Hf in monoclinic HfO₂, alone and with a neighbouring defect"], "method": "Every value is calculated by DFT, and not measured, in our plane-wave PAW DFT code. Each is under its method's name: the screened hybrid HSE06; DD-r²SCAN, which is r²SCAN with a share of 1/ε∞ = 0.22 of unscreened exact exchange; the middle-range hybrid HISS; or plain r²SCAN, whose gap is too narrow. The cell has 144 sites, on r²SCAN's lattice, with one mean-value k-point and smooth cutoffs centred on 510 eV (HSE06 and HISS) and 540 eV (DD-r²SCAN and r²SCAN). Each charge's start came from a search of many sites, shapes and spins in r²SCAN and HSE06, on an earlier build. HSE06 relaxed those starts. To find two states that a downhill path joins, one charge's structure is then given the other charge and relaxed. Each method relaxed both states at those spins, and followed each along the line through the minima, with closed shells kept unpolarised. Lower electronic states were searched for at both minima's structures, and not at the other points. The points take a looser SCF tolerance than the default, which moved a test's energy by under 0.2 meV. Where the carrier leaves its orbital on the defect, the difference of the two curves is extended as a straight line. Levels have Kumagai and Oba's correction (Phys. Rev. B 89, 195205), and count from that method's own band edges. The ions beyond the cell are added, as a second vibration that a point charge displaces, to the relaxation energies, Huang–Rhys factors, light, barriers and cross-sections. Cross-sections follow Alkauskas, Yan and Van de Walle (Phys. Rev. B 90, 075202), on each method's anharmonic curves. All take HSE06's electron–phonon coupling with the bands within 26 meV of the edge, uncorrected for the cell's charge, and a point charge's Sommerfeld factor at HSE06's harmonic mean mass. That analysis is by our own code. There is no spin–orbit coupling, dispersion term, vibrational entropy or narrowing of the gap by vibrations.", "lab_check": {"result": "This kind missed most of the marks that were set before it was compared with measurements. Only its levels passed. The figures are HSE06's, mostly for Si, Ge and GaN, and no gate oxide or silicon nitride was checked.", "levels": "Passed in HSE06 and DD-r²SCAN, and missed in the other two. 55 of 57 were found, and missed by 0.13 eV on average (10% of the gap), and by up to 0.67. DD-r²SCAN's missed by 0.13, HISS's by 0.18 and r²SCAN's by 0.28. Differences within a host missed by 0.14 eV, which is 90% of their mean size, though those over 0.2 eV had the right sign in 93% of pairs. The only three in oxides (Ga₂O₃ and ZnO) were all about 0.4 eV too shallow (34 to 71% of their depth). HSE06's gaps of GaN and AlN are 8% too narrow, and the other hybrids' 5 to 16% too wide. Oxides' gaps may be further off.", "relaxation_energies": "Missed. 20 were too large by 0.17 eV on average (53% of the measured mean), as an offset and not a factor, and the other hybrids' were larger still. In GaN about 0.07 eV of that comes from how the measured ones are defined. Changes within a host were good to 28%, and those over 0.1 eV had the right sign in 96% of pairs. Ten phonon energies were 37% too low, largely as they leave out the ions beyond the cell.", "light": "Missed. All 16 energies were too low, by 0.45 eV on average (17%; DD-r²SCAN's missed by 12% and HISS's by 11%) and by up to 1.3 in ZnO, though changes over 0.2 eV within a host all had the right sign. Ten widths in GaN were within 11% on average, but their order was unreliable.", "cross_sections": "Missed badly. 30 of 44 got a value. The 16 that release under three times their relaxation energy were off by a median factor of 10, and by up to 10⁵. The other 14 were off by a median factor of about 6,000, and by up to 10¹⁰ or more, nearly all too low, as were all 7 at attractive centres.", "barriers": "Missed. The cross-sections' own had a value for only 11, which missed by 0.02 eV on average, or as much as their size. Of the 16 classical barriers on the curves, 8 were under 0.1 eV, and the rest were 0.12 to 2.3 eV. So a high barrier or a small cross-section here doesn't show that the real capture is slow."}, "known_error": "A random sample, of 69 levels of 25 defects, was repeated in HSE06 in a cell about twice as large, at one k-point. In gaps over 2 eV the levels moved by 0.3% of the gap on average, the relaxation energies by 1.5% of their mean and the barriers by 5% of theirs. In narrower gaps those were 1.3%, 7% and 27%, the last mostly in a few cases. Cross-sections typically moved under twofold, but at worst by over 10⁵ (in Ge). By the later, fuller set of those repeats, about one in nine distances between the minima, and one in seven Huang–Rhys factors, moved by 10% or more. Searching 26 crossings in all coordinates changed their barriers by about 20% of their mean, and lowered 5 by over 0.1 eV. In a small cell, VASP's HSE06 repeated 172 sums of the two relaxation energies to 0.3% of their mean in the wider gaps, and to 0.5% in the narrower. In one more it ended in another electronic state, and was 55% higher. A barrier that rests on an extended curve is rough. Searching 61 defects again, with three times the random moves, found a lower state at 7 of their 183 stable charges (4%).", "definitions": "Q is the mass-weighted distance along the straight line from the higher charge's minimum (x = 0) to the lower's (x = 1). A charge's relaxation energy is its energy at the other's structure above its own minimum. Its phonon energy is from the cell's curvature along Q about that minimum, and its Huang–Rhys factor counts the phonons in its relaxation. A barrier on the curves is the least classical energy at which the two states meet, with the carrier at its band's edge. Tunnelling or a crossing off the line can make a real activation energy far lower, and a repulsive centre's field adds to it. Marcus's is (released − λ)²/4λ, for the mean relaxation energy λ, where the two are within twofold. A capture is inverted if it releases more than the final charge's relaxation energy. Light's energies are vertical ones, between the level and that band's edge. They're given where they lie in the gap and both charges keep the carrier on the defect, and don't show that it glows. A width is at half height, for a Gaussian. It takes one vibration along the line for all those in the cell, and so is narrower than they would give wherever soft and stiff ones both take part. A cross-section is for direct capture by many phonons alone, into one final structure, and is the coefficient over √(3kT/m), with the density-of-states mass. It leaves out capture through excited or hydrogen-like states, other vibrations, Auger capture and light, so a real one can be far larger. The carrier is taken to be in its band, though many oxides trap holes by themselves. A host's atom between the sites, with an empty site beside it, has sometimes just swung aside by about 1 Å, with its bonds whole. A small v is a vacancy.", "notes_with_values_in_HSE06_unless_they_name_another_method": ["In this host HSE06 traps a hole with no defect, about 0.11 eV from its band's edge. So a defect binds one only by as much as its level is deeper than that.", "Some of these results are doubtful; see the notes after them."], "band_gap_eV": {"HSE06": 5.72, "DD-r²SCAN": 6.58, "HISS": 6.58, "r²SCAN": 4.59}, "level_above_valence_band_eV": {"HSE06": 1.78, "DD-r²SCAN": 1.94, "HISS": 2.17, "r²SCAN": 0.82}, "distance_between_the_minima_u½Å": {"HSE06": 6.01, "DD-r²SCAN": 5.99, "HISS": 6.05, "r²SCAN": 5.9}, "longest_move_of_an_atom_Å": {"HSE06": 0.89, "DD-r²SCAN": 0.89, "HISS": 0.91, "r²SCAN": 0.86}, "part_of_each_relaxation_energy_from_ions_beyond_the_cell_eV": 0.28, "states": [{"charge": 1, "net_spin_μB": 0, "structure_in_HSE06": "One N lies 0.55 Å from a 3-fold site of O, with 1 O at 1.48 Å, 1 Sn at 2.10 Å and 2 Hf at 2.19 to 2.20 Å. One Sn lies on a 7-fold site of Hf, with 6 O at 2.04 to 2.54 Å and 1 N at 2.10 Å. Those two atoms are 2.10 Å apart. Of the host's other atoms, these have drawn apart: Hf–O from 2.14 to 3.08 Å.", "relaxation_energy_eV": {"HSE06": 2.38, "DD-r²SCAN": 2.39, "HISS": 2.68, "r²SCAN": 1.62}, "phonon_energy_meV": {"HSE06": 69, "DD-r²SCAN": 67, "HISS": 73, "r²SCAN": 62}, "Huang_Rhys_factor": {"HSE06": 34.0, "DD-r²SCAN": 35.0, "HISS": 36.0, "r²SCAN": 25.0}}, {"charge": 0, "net_spin_μB": 1, "structure_in_HSE06": "One N lies on a 3-fold site of O, with 1 Sn at 2.06 Å, 2 Hf at 2.16 to 2.19 Å and 3 O at 2.62 to 2.75 Å. One Sn lies on a 7-fold site of Hf, with 6 O at 2.03 to 2.57 Å and 1 N at 2.06 Å. Those two atoms are 2.06 Å apart.", "relaxation_is_a_rough_one_from_an_extended_curve_in": "HSE06, DD-r²SCAN, HISS and r²SCAN", "relaxation_energy_eV": {"HSE06": 4.41, "DD-r²SCAN": 4.8, "HISS": 5.03, "r²SCAN": 4.22}, "phonon_energy_meV": {"HSE06": 38, "DD-r²SCAN": 38, "HISS": 40, "r²SCAN": 37}, "Huang_Rhys_factor": {"HSE06": 110.0, "DD-r²SCAN": 120.0, "HISS": 120.0, "r²SCAN": 110.0}}], "electron_capture": {"reaction": "N_O–Sn_Hf(+1) + e⁻ → N_O–Sn_Hf(0)", "centre": "attractive", "energy_released_eV": {"HSE06": 3.94, "DD-r²SCAN": 4.64, "HISS": 4.4, "r²SCAN": 3.76}, "barrier_rests_on_an_extended_curve_in": "HSE06, DD-r²SCAN, HISS and r²SCAN", "barrier_on_the_curves_eV": {"HSE06": 0.03, "DD-r²SCAN": 0.0, "HISS": 0.05, "r²SCAN": 0.03}, "Marcus's_barrier_eV": {"HSE06": 0.02, "HISS": 0.02}, "no_cross_section": "No usable electron–phonon coupling was obtained."}, "hole_capture": {"reaction": "N_O–Sn_Hf(0) + h⁺ → N_O–Sn_Hf(+1)", "centre": "neutral", "energy_released_eV": {"HSE06": 1.78, "DD-r²SCAN": 1.94, "HISS": 2.17, "r²SCAN": 0.82}, "Marcus's_barrier_eV": {"HSE06": 0.19, "HISS": 0.18}, "no_cross_section": "No usable electron–phonon coupling was obtained."}, "agreement_between_methods": {"the_level_lies": {"in the gap's lower half": "HSE06, DD-r²SCAN, HISS and r²SCAN"}, "the_lower_barrier_on_the_curves_is": {"the electron's": "HSE06, DD-r²SCAN, HISS and r²SCAN"}, "the_electron's_capture_is": {"not inverted": "HSE06, DD-r²SCAN, HISS and r²SCAN"}, "the_hole's_capture_is": {"not inverted": "HSE06, DD-r²SCAN, HISS and r²SCAN"}, "range_of_λ_among_the_hybrids_as_percent_of_its_mean": 13}, "atoms_in_HSE06": {"orbital_that_takes_the_carrier": "By Löwdin's projections at x = 0.5 and one k-point, which can make like atoms differ, it has 59% on N1 (mostly p) and 22% on O1 (mostly p), and 2% on the half of the atoms that is furthest from the defect.", "bonds_and_near_distances_that_change_most_Å_from_+1_to_0": ["O1–N1 1.478 → 2.752", "Hf5–O1 3.083 → 2.151", "Hf3–O1 2.202 → 2.053", "Hf1–O10 2.117 → 2.248", "Hf5–O12 2.025 → 2.131", "Hf3–O11 2.143 → 2.247"], "columns": "atom | place at x = 0, in Å from the defect's middle | move to x = 1, in Å | moments at x = 0 and 1, in μB | Bader charges likewise", "nearest_atoms": ["N1 | 0.65 0.62 -0.55 | -0.21 0.29 0.34 | 0.00 0.76 | -0.94 -1.21", "Sn1 | -0.65 -0.62 0.55 | -0.03 0.00 0.07 | 0.00 0.03 | 2.55 2.55", "O1 | 0.83 0.10 -1.92 | 0.07 0.04 -0.89 | 0.00 0.03 | -0.95 -1.35", "O2 | 1.01 -1.75 0.90 | 0.03 0.09 -0.05 | 0.00 0.01 | -1.35 -1.35", "O3 | -1.37 -1.95 -0.89 | -0.01 0.02 0.03 | 0.00 0.00 | -1.38 -1.38", "O4 | 0.14 0.23 2.30 | -0.10 -0.14 0.19 | 0.00 0.01 | -1.35 -1.36", "O5 | -2.22 0.55 1.44 | -0.02 0.01 0.02 | 0.00 0.01 | -1.39 -1.39", "O6 | -1.77 -2.07 1.72 | -0.01 -0.01 0.01 | 0.00 0.00 | -1.39 -1.39", "Hf1 | -0.40 1.76 -2.10 | 0.09 -0.12 -0.03 | 0.00 0.02 | 2.71 2.74", "Hf2 | 2.21 2.06 0.04 | 0.01 0.02 0.04 | 0.00 0.03 | 2.74 2.74", "O7 | -1.95 0.63 -1.23 | 0.00 -0.01 -0.02 | 0.00 0.00 | -1.39 -1.39", "O8 | 1.42 2.73 -1.83 | 0.02 -0.01 0.03 | 0.00 0.00 | -1.37 -1.36", "O9 | 3.35 0.52 -1.11 | -0.09 0.00 -0.01 | 0.00 0.01 | -1.39 -1.41", "Hf3 | 2.68 -0.98 -2.43 | -0.06 0.03 -0.10 | 0.00 0.00 | 2.77 2.77", "O10 | -1.37 3.19 -0.89 | 0.01 0.00 -0.01 | 0.00 0.01 | -1.40 -1.41", "Hf4 | -3.36 -0.96 2.69 | -0.01 0.01 0.01 | 0.00 0.00 | 2.78 2.77", "O11 | 3.76 -2.00 -0.88 | -0.01 0.01 -0.01 | 0.00 0.00 | -1.40 -1.41", "Hf5 | 0.09 -0.60 -4.83 | 0.07 0.07 0.12 | 0.00 0.00 | 2.75 2.77", "O12 | -0.52 -2.01 -6.15 | 0.02 0.01 0.04 | 0.00 0.00 | -1.39 -1.41"]}, "curves_in_HSE06": {"columns": "x | Q in u½Å | the cell's energy in eV above its own minimum, of N_O–Sn_Hf(+1) | of N_O–Sn_Hf(0). Brackets mark a point that the curve leaves out, as one charge's electrons are changing their state there or before it, and a dash one that wasn't obtained.", "points": ["-0.28 | -1.67 | 2.671 | (6.389)", "-0.22 | -1.34 | 1.457 | (5.161)", "-0.16 | -0.96 | 0.630 | (4.319)", "-0.11 | -0.69 | 0.289 | (3.966)", "0.00 | 0.00 | 0.000 | (3.628)", "0.12 | 0.75 | 0.193 | 3.193", "0.25 | 1.50 | 0.588 | 2.340", "0.38 | 2.25 | 1.017 | 1.609", "0.50 | 3.01 | 1.396 | 1.053", "0.62 | 3.76 | 1.684 | 0.626", "0.75 | 4.51 | 1.872 | 0.301", "0.88 | 5.26 | 1.986 | 0.082", "1.00 | 6.01 | 2.096 | 0.000", "1.17 | 7.02 | 2.426 | 0.191", "1.29 | 7.74 | 2.934 | 0.644", "1.41 | 8.45 | 3.773 | 1.449", "1.51 | 9.11 | 4.998 | 2.655"]}, "host_crystal": {"primitive_cell_Å": ["5.1136 0.0000 -0.0068", "0.0000 5.1816 0.0000", "-0.8647 0.0000 5.2237"], "supercell_matrix": [[-1, 2, -1], [1, 2, 1], [2, -1, -1]], "nearest_image_Å": 12.4, "means_over_directions_in_r²SCAN": {"optical_permittivity": 4.55, "static_permittivity": 17.6, "mean_longitudinal_optical_phonon_meV": 83}, "masses_of_one_band_and_valley_in_HSE06": {"electron": {"density_of_states": 1.6, "harmonic_mean": 1.3}, "hole": {"density_of_states": 3.1, "harmonic_mean": 2.7}}}, "notes_on_the_results": {"notes_with_values_in_HSE06_unless_they_name_another_method": ["At the other charge's structure N_O–Sn_Hf(+1) has a lower electronic state than the one whose values are given: by 0.75 eV in HSE06 (net spin 2 μB), 0.98 eV in DD-r²SCAN (net spin 2 μB), 0.62 eV in HISS (net spin 0 μB) and 0.54 eV in r²SCAN (net spin 2 μB).", "N_O–Sn_Hf(0) is never the lowest charge (a negative U), by at least 0.05 eV: +1 and -1 are equal at 1.73 eV from the valence band's edge, though their lowest states and its own aren't all on one kind of site.", "When the lowest N_O–Sn_Hf(+1) was given an electron, it relaxed to a state 2.92 eV above the lowest N_O–Sn_Hf(0).", "In HSE06, DD-r²SCAN, HISS and r²SCAN an atom moves by over 0.6 Å, so one straight vibration describes the change only roughly."]}, "run_times": ["HSE06 relaxation and search for lower electronic states in our DFT code, 4 runs (144 atoms): 30 to 44 s each on one H100.", "HSE06 in our DFT code: both charges' relaxations, the points of both curves, and the searches for lower electronic states (144 atoms): 346 s on one H100.", "HSE06 relaxation of the perfect supercell, and band edges in the primitive cell, in our DFT code (144 atoms): 19 s on one H200.", "HSE06 electron–phonon couplings with the band edges in our DFT code (144 atoms): 71 s on one H100.", "DD-r²SCAN in our DFT code: both charges' relaxations, the points of both curves, and the searches for lower electronic states (144 atoms): 548 s on one H100.", "DD-r²SCAN relaxation of the perfect supercell, and band edges in the primitive cell, in our DFT code (144 atoms): 17 s on one H200.", "HISS in our DFT code: both charges' relaxations, the points of both curves, and the searches for lower electronic states (144 atoms): 533 s on one H100.", "HISS relaxation of the perfect supercell, and band edges in the primitive cell, in our DFT code (144 atoms): 49 s on one H200.", "r²SCAN in our DFT code: both charges' relaxations, the points of both curves, and the searches for lower electronic states (144 atoms): 1,703 s on 32 vCPUs (AMD EPYC 9755).", "r²SCAN relaxation of the perfect supercell, and band edges in the primitive cell, in our DFT code (144 atoms): 20 s on 32 vCPUs (AMD EPYC)."]}